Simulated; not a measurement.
{"formula": "Y3SnC", "space_group": "Pm-3m", "property": "vacancy", "of": {"defect": "Y vacancy", "charge": 0}, "method": {"name": "r²SCAN supercell, relaxed in a fixed cell", "program": "dft", "known_error": "In 25 pure metals the vacancy's energy was 0.3 eV from the measured one on average and up to 1.1 eV off; no alloy or metallic compound was checked, and of magnetic compounds only two oxides, whose O vacancies were 0.3 and 0.9 eV too high."}, "notes": ["It is in a supercell of 50 atoms that repeats every 10.9 Å.", "Its cell was run without spin, so no moment was looked for.", "In the compound the chemical potential of Y is at most its element's, and wherever it is lower, the vacancy costs less by as much.", "The values leave out spin–orbit coupling."], "structure": {"cell": {"a": 4.887}, "sites": [["Y", "3c", 0, 0.5, 0.5], ["Sn", "1a", 0, 0, 0], ["C", "1b", 0.5, 0.5, 0.5]], "relaxed_in": "r²SCAN", "starting_structure": "a calculated one from the Materials Project"}, "values": {"formation_energy_with_its_atom_put_in_its_element_eV": 1.87, "the_same_with_no_atom_moved_eV": 2.84, "element_as": "hcp Y (space group P6_3/mmc, ferromagnetic in r²SCAN, unlike the real metal; the moments lower that metal by about 40 meV per Y atom)", "change_of_net_moment_muB": null}, "ground_state": {"method": "r²SCAN", "program": "dft", "energy_above_hull_meV_per_atom": 0, "magnetic_order": "none"}, "notes_on_the_results": {"notes": ["Relaxing moves the nearest atoms: 2 C by 0.11 Å outwards.", "A learned potential (PET-OMat) gave DFT its first guess, and found no other low minimum by pushing the atoms around this vacancy."]}, "run_times": {"this_property": ["The learned potential PET-OMat, relaxations of a supercell with a vacancy (49 atoms, 1 defect position): 22 s on 16 vCPUs (AMD EPYC).", "r²SCAN relaxation in a fixed cell, 2 runs (18 k-points): 29 s (49 atoms, 4 steps) and 36 s (50 atoms, 5 steps) on 16 vCPUs (AMD EPYC).", "r²SCAN single point, 2 runs (5 atoms): 10 s (180 k-points) and 36 s (1,440 k-points) on 4 vCPUs (AMD EPYC).", "r²SCAN single point, 2 runs (49 atoms): 19 s (18 k-points) and 99 s (144 k-points) on 16 vCPUs (AMD EPYC).", "Together these used 58 vCPU-minutes.", "Its runs, timed or not, include those on the perfect crystal, but not any shared ones behind its element's energy."]}}